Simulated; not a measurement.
{"formula": "ScPd2Ga", "space_group": "Fm-3m", "property": "Bader charges", "method": {"name": "r²SCAN, with Bader's analysis of the density", "program": "our DFT code", "known_error": "In our tests on over 100 crystals, our DFT code's and VASP's mean charges of an element differed by 0.01 e in the median, and by about 0.3 e at most, in perchlorates, where our DFT code's match a calculation with all the electrons."}, "notes": ["A Bader charge is not an oxidation state: in a salt it's usually smaller, and in an alloy it also counts how the atoms share the space.", "Our own script averages the atoms' charges, and gives any maximum of the density on a bond between two like atoms of a non-metal or metalloid to those atoms.", "Electrons between the atoms, as in an electride, count as an atom's unless the density has a maximum there."], "caution": "The crystal's structure or ground state is in some doubt; see the notes after the results.", "structure": {"cell": {"a": 6.336}, "sites": [["Sc", "4a", 0, 0, 0], ["Pd", "8c", 0.25, 0.25, 0.25], ["Ga", "4b", 0.5, 0.5, 0.5]], "relaxed_in": "r²SCAN", "starting_structure": "a measured one from the Crystallography Open Database"}, "values": {"mean_charges_e": {"Sc": 1.64, "Pd": -0.92, "Ga": 0.2}, "mean_basin_volumes_Å3": {"Sc": 9.9, "Pd": 19.5, "Ga": 14.6}}, "ground_state": {"method": "r²SCAN", "program": "our DFT code", "energy_above_hull_meV_per_atom": 0, "magnetic_order": "none"}, "notes_on_the_results": {"notes": ["The remaining notes are on the crystal's structure and ground state.", "Learned potentials relaxed some other structures of this formula and put them higher, and DFT didn't calculate them, so one may still be lower."]}, "run_times": {"this_property": ["Our DFT code, r²SCAN single point with Bader charges (4 atoms, 15×15×15 k-mesh): 4 s on 4 vCPUs (AMD EPYC)."]}}